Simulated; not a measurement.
{"series": "A molecule breaks one of a surface atom's bonds (the proton's relay: none; the surface: Si(111), with one H on each top Si atom; the site: 1; the bond: to *Si (a back bond); the atom's end groups: I₃; the atom's bonds to the solid: 1; the added atom: Ge)", "what_changes": "the etchant", "about": "These values are gathered from the members' own records, and the series may have further members that aren't given here. A pair of members is compared in the methods that have both. The methods disagree on it if two put it in opposite orders, each by more than any stated margin, and it's otherwise too close to tell if one is within that margin. Signs are counted likewise. A percentage is null where the mean size is within the margin. Agreement between methods doesn't show that they're right.", "quantities": [{"quantity": "the barrier from the lowest earlier minimum on the surface to the saddle, in eV", "methods_and_checks": [{"for": ["HCl", "HF"], "about": "Plane-wave PAW DFT on slabs in the DFT code, with no zero-point terms. A learned potential proposed the structures, r²SCAN+rVV10 converged them, and any other method is a single point on those. Where 17 saddles from the same search were set against experiments, mostly for small molecules on silicon and metals, r²SCAN+rVV10's energy from the gas was off by 0.38 eV on average (70% of their mean size), and too low in 16. Against seven measured activation energies of eliminations from silanes, halodisilanes and germanes in the gas, r²SCAN+rVV10 with zero-point terms was off by 0.18 eV on average (8%), and missed our mark on the changes between like reactions (0.28 eV off, or about 100% of their mean size). On those molecules ωB97M-V (7%) and CCSD(T) (5%) met our marks. The highest step of one atom's removal didn't predict the measured activation energies of eight whole etches of Si and SiO₂, and missed our mark. Three of those, all by halogens or their atoms, had a stage for which no path to a stable product was found, and the other five were off by 0.8 eV on average (about 80%). RPBE has no dispersion term, so can put a state that dispersion binds, as it does a large adsorbed molecule, far too high. The methods' agreement is therefore also counted without it. A value “on a cluster” is a hybrid's on the slab, corrected to the named method on a cluster that is cut from it, and so isn't independent of that hybrid's."}, {"for": ["I₂"], "about": "Plane-wave PAW DFT on slabs in the DFT code, with no zero-point terms. A learned potential proposed the structures, r²SCAN+rVV10 converged them, and any other method is a single point on those. Where 17 saddles from the same search were set against experiments, mostly for small molecules on silicon and metals, r²SCAN+rVV10's energy from the gas was off by 0.38 eV on average (70% of their mean size), and too low in 16. Against seven measured activation energies of eliminations from silanes, halodisilanes and germanes in the gas, r²SCAN+rVV10 with zero-point terms was off by 0.18 eV on average (8%), and missed our mark on the changes between like reactions (0.28 eV off, or about 100% of their mean size). On those molecules ωB97M-V (7%) and CCSD(T) (5%) met our marks. The highest step of one atom's removal didn't predict the measured activation energies of eight whole etches of Si and SiO₂, and missed our mark. Three of those, all by halogens or their atoms, had a stage for which no path to a stable product was found, and the other five were off by 0.8 eV on average (about 80%). RPBE has no dispersion term, so can put a state that dispersion binds, as it does a large adsorbed molecule, far too high. The methods' agreement is therefore also counted without it."}]}, {"quantity": "the largest rise on the whole way from the reactants to the products, any desorption included, in eV", "methods_and_checks": [{"for": ["HCl", "HF"], "about": "Plane-wave PAW DFT on slabs in the DFT code, with no zero-point terms. A learned potential proposed the structures, r²SCAN+rVV10 converged them, and any other method is a single point on those. Where 17 saddles from the same search were set against experiments, mostly for small molecules on silicon and metals, r²SCAN+rVV10's energy from the gas was off by 0.38 eV on average (70% of their mean size), and too low in 16. Against seven measured activation energies of eliminations from silanes, halodisilanes and germanes in the gas, r²SCAN+rVV10 with zero-point terms was off by 0.18 eV on average (8%), and missed our mark on the changes between like reactions (0.28 eV off, or about 100% of their mean size). On those molecules ωB97M-V (7%) and CCSD(T) (5%) met our marks. The highest step of one atom's removal didn't predict the measured activation energies of eight whole etches of Si and SiO₂, and missed our mark. Three of those, all by halogens or their atoms, had a stage for which no path to a stable product was found, and the other five were off by 0.8 eV on average (about 80%). RPBE has no dispersion term, so can put a state that dispersion binds, as it does a large adsorbed molecule, far too high. The methods' agreement is therefore also counted without it. A value “on a cluster” is a hybrid's on the slab, corrected to the named method on a cluster that is cut from it, and so isn't independent of that hybrid's."}, {"for": ["I₂"], "about": "Plane-wave PAW DFT on slabs in the DFT code, with no zero-point terms. A learned potential proposed the structures, r²SCAN+rVV10 converged them, and any other method is a single point on those. Where 17 saddles from the same search were set against experiments, mostly for small molecules on silicon and metals, r²SCAN+rVV10's energy from the gas was off by 0.38 eV on average (70% of their mean size), and too low in 16. Against seven measured activation energies of eliminations from silanes, halodisilanes and germanes in the gas, r²SCAN+rVV10 with zero-point terms was off by 0.18 eV on average (8%), and missed our mark on the changes between like reactions (0.28 eV off, or about 100% of their mean size). On those molecules ωB97M-V (7%) and CCSD(T) (5%) met our marks. The highest step of one atom's removal didn't predict the measured activation energies of eight whole etches of Si and SiO₂, and missed our mark. Three of those, all by halogens or their atoms, had a stage for which no path to a stable product was found, and the other five were off by 0.8 eV on average (about 80%). RPBE has no dispersion term, so can put a state that dispersion binds, as it does a large adsorbed molecule, far too high. The methods' agreement is therefore also counted without it."}]}, {"quantity": "the saddle's energy from the gas, in eV", "methods_and_checks": [{"for": ["HCl", "HF"], "about": "Plane-wave PAW DFT on slabs in the DFT code, with no zero-point terms. A learned potential proposed the structures, r²SCAN+rVV10 converged them, and any other method is a single point on those. Where 17 saddles from the same search were set against experiments, mostly for small molecules on silicon and metals, r²SCAN+rVV10's energy from the gas was off by 0.38 eV on average (70% of their mean size), and too low in 16. Against seven measured activation energies of eliminations from silanes, halodisilanes and germanes in the gas, r²SCAN+rVV10 with zero-point terms was off by 0.18 eV on average (8%), and missed our mark on the changes between like reactions (0.28 eV off, or about 100% of their mean size). On those molecules ωB97M-V (7%) and CCSD(T) (5%) met our marks. The highest step of one atom's removal didn't predict the measured activation energies of eight whole etches of Si and SiO₂, and missed our mark. Three of those, all by halogens or their atoms, had a stage for which no path to a stable product was found, and the other five were off by 0.8 eV on average (about 80%). RPBE has no dispersion term, so can put a state that dispersion binds, as it does a large adsorbed molecule, far too high. The methods' agreement is therefore also counted without it. A value “on a cluster” is a hybrid's on the slab, corrected to the named method on a cluster that is cut from it, and so isn't independent of that hybrid's."}, {"for": ["I₂"], "about": "Plane-wave PAW DFT on slabs in the DFT code, with no zero-point terms. A learned potential proposed the structures, r²SCAN+rVV10 converged them, and any other method is a single point on those. Where 17 saddles from the same search were set against experiments, mostly for small molecules on silicon and metals, r²SCAN+rVV10's energy from the gas was off by 0.38 eV on average (70% of their mean size), and too low in 16. Against seven measured activation energies of eliminations from silanes, halodisilanes and germanes in the gas, r²SCAN+rVV10 with zero-point terms was off by 0.18 eV on average (8%), and missed our mark on the changes between like reactions (0.28 eV off, or about 100% of their mean size). On those molecules ωB97M-V (7%) and CCSD(T) (5%) met our marks. The highest step of one atom's removal didn't predict the measured activation energies of eight whole etches of Si and SiO₂, and missed our mark. Three of those, all by halogens or their atoms, had a stage for which no path to a stable product was found, and the other five were off by 0.8 eV on average (about 80%). RPBE has no dispersion term, so can put a state that dispersion binds, as it does a large adsorbed molecule, far too high. The methods' agreement is therefore also counted without it."}]}, {"quantity": "the adsorption energy, in eV", "methods_and_checks": [{"for": ["HCl", "HF"], "about": "Plane-wave PAW DFT on slabs in the DFT code, with no zero-point terms. A learned potential proposed the structures, r²SCAN+rVV10 converged them, and any other method is a single point on those. Where 17 saddles from the same search were set against experiments, mostly for small molecules on silicon and metals, r²SCAN+rVV10's energy from the gas was off by 0.38 eV on average (70% of their mean size), and too low in 16. Against seven measured activation energies of eliminations from silanes, halodisilanes and germanes in the gas, r²SCAN+rVV10 with zero-point terms was off by 0.18 eV on average (8%), and missed our mark on the changes between like reactions (0.28 eV off, or about 100% of their mean size). On those molecules ωB97M-V (7%) and CCSD(T) (5%) met our marks. The highest step of one atom's removal didn't predict the measured activation energies of eight whole etches of Si and SiO₂, and missed our mark. Three of those, all by halogens or their atoms, had a stage for which no path to a stable product was found, and the other five were off by 0.8 eV on average (about 80%). RPBE has no dispersion term, so can put a state that dispersion binds, as it does a large adsorbed molecule, far too high. The methods' agreement is therefore also counted without it. A value “on a cluster” is a hybrid's on the slab, corrected to the named method on a cluster that is cut from it, and so isn't independent of that hybrid's."}, {"for": ["I₂"], "about": "Plane-wave PAW DFT on slabs in the DFT code, with no zero-point terms. A learned potential proposed the structures, r²SCAN+rVV10 converged them, and any other method is a single point on those. Where 17 saddles from the same search were set against experiments, mostly for small molecules on silicon and metals, r²SCAN+rVV10's energy from the gas was off by 0.38 eV on average (70% of their mean size), and too low in 16. Against seven measured activation energies of eliminations from silanes, halodisilanes and germanes in the gas, r²SCAN+rVV10 with zero-point terms was off by 0.18 eV on average (8%), and missed our mark on the changes between like reactions (0.28 eV off, or about 100% of their mean size). On those molecules ωB97M-V (7%) and CCSD(T) (5%) met our marks. The highest step of one atom's removal didn't predict the measured activation energies of eight whole etches of Si and SiO₂, and missed our mark. Three of those, all by halogens or their atoms, had a stage for which no path to a stable product was found, and the other five were off by 0.8 eV on average (about 80%). RPBE has no dispersion term, so can put a state that dispersion binds, as it does a large adsorbed molecule, far too high. The methods' agreement is therefore also counted without it."}], "members": [{"member": "HCl", "note": "Its own record lists a doubt.", "r²SCAN+rVV10": -0.24, "CCSD(T) on a cluster": -0.23, "HSE06-D3(BJ)": -0.28, "rev-vdW-DF2": -0.24, "RPBE": 0.05, "ωB97M-V on a cluster": -0.24}, {"member": "HF", "r²SCAN+rVV10": -0.27, "CCSD(T) on a cluster": -0.19, "HSE06-D3(BJ)": -0.23, "rev-vdW-DF2": -0.24, "RPBE": -0.05, "ωB97M-V on a cluster": -0.21}, {"member": "I₂", "note": "Its own record lists a doubt. A search for the etchant's first reaction there has a record of its own.", "r²SCAN+rVV10": -0.57, "HSE06-D3(BJ)": -0.75, "rev-vdW-DF2": -0.58, "RPBE": 0.14, "ωB97M-V": -0.54}], "agreement": {"margin": 0.03, "all methods but CCSD(T) on a cluster and RPBE and ωB97M-V on a cluster": {"on_each_member's_sign": {"agree": 3, "disagree": 0}, "on_each_pair's_order": {"agree": 2, "disagree": 0, "too_close_to_tell": 1}}, "all methods": {"on_each_member's_sign": {"agree": 1, "disagree": 2}, "on_each_pair's_order": {"agree": 0, "disagree": 3}}, "HSE06-D3(BJ) against r²SCAN+rVV10": {"on_each_member's_sign": {"agree": 3, "disagree": 0}, "on_each_pair's_order": {"agree": 2, "disagree": 0, "too_close_to_tell": 1}, "mean_difference": -0.06, "mean_absolute_difference_as_percent_of_the_mean_size": 24.1, "mean_absolute_difference_in_changes_between_members_as_percent_of_their_mean_size": 66.7}, "rev-vdW-DF2 against r²SCAN+rVV10": {"on_each_member's_sign": {"agree": 3, "disagree": 0}, "on_each_pair's_order": {"agree": 2, "disagree": 0, "too_close_to_tell": 1}, "mean_difference": 0.00667, "mean_absolute_difference_as_percent_of_the_mean_size": 3.7, "mean_absolute_difference_in_changes_between_members_as_percent_of_their_mean_size": 12.1}, "RPBE against r²SCAN+rVV10": {"on_each_member's_sign": {"agree": 1, "disagree": 2}, "on_each_pair's_order": {"agree": 0, "disagree": 2, "too_close_to_tell": 1}, "mean_difference": 0.407, "mean_absolute_difference_as_percent_of_the_mean_size": 113.0, "mean_absolute_difference_in_changes_between_members_as_percent_of_their_mean_size": 148.5}, "CCSD(T) on a cluster against r²SCAN+rVV10": {"on_each_member's_sign": {"agree": 2, "disagree": 0}, "on_each_pair's_order": {"agree": 0, "disagree": 0, "too_close_to_tell": 1}, "mean_difference": 0.045, "mean_absolute_difference_as_percent_of_the_mean_size": 17.6, "mean_absolute_difference_in_changes_between_members_as_percent_of_their_mean_size": 233.3}, "ωB97M-V on a cluster against r²SCAN+rVV10": {"on_each_member's_sign": {"agree": 2, "disagree": 0}, "on_each_pair's_order": {"agree": 0, "disagree": 0, "too_close_to_tell": 1}, "mean_difference": 0.03, "mean_absolute_difference_as_percent_of_the_mean_size": 11.8, "mean_absolute_difference_in_changes_between_members_as_percent_of_their_mean_size": 200.0}}}, {"quantity": "the reaction energy, in eV", "methods_and_checks": [{"for": ["HCl", "HF"], "about": "Plane-wave PAW DFT on slabs in the DFT code, with no zero-point terms. A learned potential proposed the structures, r²SCAN+rVV10 converged them, and any other method is a single point on those. Where 17 saddles from the same search were set against experiments, mostly for small molecules on silicon and metals, r²SCAN+rVV10's energy from the gas was off by 0.38 eV on average (70% of their mean size), and too low in 16. Against seven measured activation energies of eliminations from silanes, halodisilanes and germanes in the gas, r²SCAN+rVV10 with zero-point terms was off by 0.18 eV on average (8%), and missed our mark on the changes between like reactions (0.28 eV off, or about 100% of their mean size). On those molecules ωB97M-V (7%) and CCSD(T) (5%) met our marks. The highest step of one atom's removal didn't predict the measured activation energies of eight whole etches of Si and SiO₂, and missed our mark. Three of those, all by halogens or their atoms, had a stage for which no path to a stable product was found, and the other five were off by 0.8 eV on average (about 80%). RPBE has no dispersion term, so can put a state that dispersion binds, as it does a large adsorbed molecule, far too high. The methods' agreement is therefore also counted without it. A value “on a cluster” is a hybrid's on the slab, corrected to the named method on a cluster that is cut from it, and so isn't independent of that hybrid's."}, {"for": ["I₂"], "about": "Plane-wave PAW DFT on slabs in the DFT code, with no zero-point terms. A learned potential proposed the structures, r²SCAN+rVV10 converged them, and any other method is a single point on those. Where 17 saddles from the same search were set against experiments, mostly for small molecules on silicon and metals, r²SCAN+rVV10's energy from the gas was off by 0.38 eV on average (70% of their mean size), and too low in 16. Against seven measured activation energies of eliminations from silanes, halodisilanes and germanes in the gas, r²SCAN+rVV10 with zero-point terms was off by 0.18 eV on average (8%), and missed our mark on the changes between like reactions (0.28 eV off, or about 100% of their mean size). On those molecules ωB97M-V (7%) and CCSD(T) (5%) met our marks. The highest step of one atom's removal didn't predict the measured activation energies of eight whole etches of Si and SiO₂, and missed our mark. Three of those, all by halogens or their atoms, had a stage for which no path to a stable product was found, and the other five were off by 0.8 eV on average (about 80%). RPBE has no dispersion term, so can put a state that dispersion binds, as it does a large adsorbed molecule, far too high. The methods' agreement is therefore also counted without it."}], "members": [{"member": "HCl", "note": "Its own record lists a doubt.", "r²SCAN+rVV10": 0.08, "CCSD(T) on a cluster": 0.45, "HSE06-D3(BJ)": 0.56, "rev-vdW-DF2": 0.18, "RPBE": -0.64, "ωB97M-V on a cluster": 0.38}, {"member": "HF", "r²SCAN+rVV10": 0.16, "CCSD(T) on a cluster": 0.6, "HSE06-D3(BJ)": 0.78, "rev-vdW-DF2": 0.31, "RPBE": -0.54, "ωB97M-V on a cluster": 0.5}, {"member": "I₂", "note": "Its own record lists a doubt. A search for the etchant's first reaction there has a record of its own.", "r²SCAN+rVV10": -1.2, "HSE06-D3(BJ)": -0.89, "rev-vdW-DF2": -1.01, "RPBE": -1.56, "ωB97M-V": -1.08}], "agreement": {"margin": 0.03, "all methods but CCSD(T) on a cluster and RPBE and ωB97M-V on a cluster": {"on_each_member's_sign": {"agree": 3, "disagree": 0}, "on_each_pair's_order": {"agree": 3, "disagree": 0}}, "all methods": {"on_each_member's_sign": {"agree": 1, "disagree": 2}, "on_each_pair's_order": {"agree": 3, "disagree": 0}}, "HSE06-D3(BJ) against r²SCAN+rVV10": {"on_each_member's_sign": {"agree": 3, "disagree": 0}, "on_each_pair's_order": {"agree": 3, "disagree": 0}, "mean_difference": 0.47, "mean_absolute_difference_as_percent_of_the_mean_size": 97.9, "mean_absolute_difference_in_changes_between_members_as_percent_of_their_mean_size": 22.8}, "rev-vdW-DF2 against r²SCAN+rVV10": {"on_each_member's_sign": {"agree": 3, "disagree": 0}, "on_each_pair's_order": {"agree": 3, "disagree": 0}, "mean_difference": 0.147, "mean_absolute_difference_as_percent_of_the_mean_size": 30.6, "mean_absolute_difference_in_changes_between_members_as_percent_of_their_mean_size": 6.6}, "RPBE against r²SCAN+rVV10": {"on_each_member's_sign": {"agree": 1, "disagree": 2}, "on_each_pair's_order": {"agree": 3, "disagree": 0}, "mean_difference": -0.593, "mean_absolute_difference_as_percent_of_the_mean_size": 123.6, "mean_absolute_difference_in_changes_between_members_as_percent_of_their_mean_size": 26.5}, "CCSD(T) on a cluster against r²SCAN+rVV10": {"on_each_member's_sign": {"agree": 2, "disagree": 0}, "on_each_pair's_order": {"agree": 1, "disagree": 0}, "mean_difference": 0.405, "mean_absolute_difference_as_percent_of_the_mean_size": 337.5, "mean_absolute_difference_in_changes_between_members_as_percent_of_their_mean_size": 87.5}, "ωB97M-V on a cluster against r²SCAN+rVV10": {"on_each_member's_sign": {"agree": 2, "disagree": 0}, "on_each_pair's_order": {"agree": 1, "disagree": 0}, "mean_difference": 0.32, "mean_absolute_difference_as_percent_of_the_mean_size": 266.7, "mean_absolute_difference_in_changes_between_members_as_percent_of_their_mean_size": 50.0}}}]}